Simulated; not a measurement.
{"series": "About 7.5 foreign atoms per nm² between two crystals of Ru2Al3(110)", "what_changes": "their element", "about": "These values are gathered from the members' own records, and the series may have further members that aren't given here. A pair of members is compared in the methods that have both. The methods disagree on it if two put it in opposite orders, each by more than any stated margin, and it's otherwise too close to tell if one is within that margin. Signs are counted likewise. A percentage is null where the mean size is within the margin. Agreement between methods doesn't show that they're right.", "quantities": [{"quantity": "the specific resistance at 300 K, in fΩ m²", "methods_and_checks": ["Landauer transmission at zero bias between perfect leads, by plane-wave DFT, with every method on one structure. The value is 1/G − (1/G₁ + 1/G₂)/2, where G₁ and G₂ are the ballistic conductances of the two leads alone. A join with foreign atoms is in the lowest form that was found with the conductors' faces free to rearrange, and not as a process would leave it. Leads of one conductor are aligned or twinned, so their clean join has no ordinary grain boundary and little or no resistance, whereas two conductors' has its own. Its values can differ twofold between nearly tied forms, or between repeats. This method missed its lab check. On sharp joins of 27 pairs of elemental metals, the main method differed from the resistances measured in cold, mostly sputtered multilayers by a factor of 1.8 on average, with 16 too high, and several off by over threefold. A magnet counted by a quarter of the sum of its two spins' resistances. Without the 4 pairs that mix most in those samples the mean factor was 1.6. Where two pairs' measurements differ by over 75%, it ordered them rightly 83% of the time. Through a layer of h-BN it was many orders of magnitude under the one measurement, whose transferred sheet may not have been in clean contact. We found no usable measurement for a conducting liner, a residue or a compound's join."], "members": [{"member": "Cl", "note": "It has 8.0 per nm². From the bottom up, the repeat's layers of atoms around the Cl are 6 Al + 4 Ru / 4 Cl / 1 Cl / 6 Al + 4 Ru / 6 Al + 4 Ru, with 2.5, 0.7, 1.7 and 2.2 Å between their mean heights. One plane there is crossed by no bond of under 3.05 Å between the leads' atoms. Other forms, in r²SCAN: 5.38 (0.03 J/m² higher) and 6.08 (0.10 J/m² higher).", "r²SCAN": 3.94, "PBEsol": 3.49, "LAK": 4.48}, {"member": "F", "note": "It has 8.0 per nm². From the bottom up, the repeat's layers of atoms around the F are 6 Al + 4 Ru / 6 Al + 3 Ru + 1 F / 4 Al + 4 F + 2 Ru (over 0.8 Å) / 5 Al + 5 Ru / 6 Al + 4 Ru, with 2.2, 2.1, 2.2 and 2.2 Å between their mean heights. The plane there that the fewest bonds between the leads' atoms cross has 50% as many as in the lower crystal, counting a bond as fading from 2.73 to 3.05 Å. r²SCAN's resistance is with spin, and with moments of up to 1.4 μB at or near the join. Without spin the same structure has 4.09 fΩ m² (22% less). PBEsol and LDA kept moments too, so the value without spin needn't be the truer one. In LDA: some or all of the moments that the run started with faded. The largest moment between the leads is 1.4 μB in r²SCAN, 0.7 μB in PBEsol and 0.2 μB in LDA. Other forms, in r²SCAN: 5.11 (0.02 J/m² higher) and 5.02 (0.02 J/m² higher, and with no moments).", "r²SCAN": 5.22, "PBEsol": 4.42, "LDA": 4.05}, {"member": "O", "note": "It has 8.0 per nm². From the bottom up, the repeat's layers of atoms around the O are 6 Al + 4 Ru / 6 Al + 4 Ru / 6 Al + 4 O + 2 Ru (over 1.6 Å) / 5 Al + 2 Ru + 1 O / 6 Ru + 4 Al (over 0.7 Å), with 2.2, 2.5, 1.9 and 2.1 Å between their mean heights. The plane there that the fewest bonds between the leads' atoms cross has 48% as many as in the lower crystal, counting a bond as fading from 2.73 to 3.05 Å. r²SCAN's resistance is with spin, and with moments of up to 0.4 μB at or near the join. Without spin the same structure has 6.61 fΩ m² (2% less). PBEsol and LDA lost those moments, which may be an artefact of r²SCAN, so the value without spin is the one to compare across methods. In PBEsol and LDA: some or all of the moments that the run started with faded. The largest moment between the leads is 0.4 μB in r²SCAN, 0.0 μB in PBEsol and 0.0 μB in LDA. Other forms, in r²SCAN: 6.86 (0.02 J/m² higher) and 6.24 (0.03 J/m² higher, and with no moments).", "r²SCAN": 6.73, "PBEsol": 6.06, "LDA": 5.97}], "agreement": {"margin": 0.02, "all methods": {"on_each_member's_sign": {"agree": 3, "disagree": 0}, "on_each_pair's_order": {"agree": 3, "disagree": 0}}, "PBEsol against r²SCAN": {"on_each_member's_sign": {"agree": 3, "disagree": 0}, "on_each_pair's_order": {"agree": 3, "disagree": 0}, "mean_difference": -0.64, "mean_absolute_difference_as_percent_of_the_mean_size": 12.1, "mean_absolute_difference_in_changes_between_members_as_percent_of_their_mean_size": 12.5}, "LDA against r²SCAN": {"on_each_member's_sign": {"agree": 2, "disagree": 0}, "on_each_pair's_order": {"agree": 1, "disagree": 0}, "mean_difference": -0.965, "mean_absolute_difference_as_percent_of_the_mean_size": 16.2, "mean_absolute_difference_in_changes_between_members_as_percent_of_their_mean_size": 27.2}}}, {"quantity": "the least work of separation that was found, with the foreign atoms free to take either face, in J/m²", "methods_and_checks": ["Plane-wave DFT, at 0 K, with the other methods as single points. A join with foreign atoms is in the lowest form that was found with the conductors' faces free to rearrange, and not as a process would leave it. Leads of one conductor are aligned or twinned, so their clean join has no ordinary grain boundary and little or no resistance, whereas two conductors' has its own. Its values can differ twofold between nearly tied forms, or between repeats. The work of separation is the least that was found for a cut at the join, with the foreign atoms free to take any place on either face, so a fast crack may need more. The leads' atoms only relax after each such move, though that can rebuild a face. None comes from or goes to the bulk on parting, so the faces keep any vacancies of the join. Works of adhesion missed our lab check, on 12 similar pairs, nearly all with Cu. Clean cells at 0 K differed from the measurements, most of which were made hot, by 99% of their size on average (10 too high)."], "members": [{"member": "Cl", "note": "It has 8.0 per nm². From the bottom up, the repeat's layers of atoms around the Cl are 6 Al + 4 Ru / 4 Cl / 1 Cl / 6 Al + 4 Ru / 6 Al + 4 Ru, with 2.5, 0.7, 1.7 and 2.2 Å between their mean heights. One plane there is crossed by no bond of under 3.05 Å between the leads' atoms. A small or negative work, as in RPBE, is unsure, since these methods have no long-range dispersion and only r²SCAN relaxed the gap. A negative one can mean that the rearranged halves lie lower, or that the faces repel at that gap in that method.", "r²SCAN": 0.26, "PBEsol": 0.3, "RPBE": -0.07}, {"member": "F", "note": "It has 8.0 per nm². From the bottom up, the repeat's layers of atoms around the F are 6 Al + 4 Ru / 6 Al + 3 Ru + 1 F / 4 Al + 4 F + 2 Ru (over 0.8 Å) / 5 Al + 5 Ru / 6 Al + 4 Ru, with 2.2, 2.1, 2.2 and 2.2 Å between their mean heights. The plane there that the fewest bonds between the leads' atoms cross has 50% as many as in the lower crystal, counting a bond as fading from 2.73 to 3.05 Å.", "r²SCAN": 2.51, "PBEsol": 2.55, "RPBE": 1.85}, {"member": "O", "note": "It has 8.0 per nm². From the bottom up, the repeat's layers of atoms around the O are 6 Al + 4 Ru / 6 Al + 4 Ru / 6 Al + 4 O + 2 Ru (over 1.6 Å) / 5 Al + 2 Ru + 1 O / 6 Ru + 4 Al (over 0.7 Å), with 2.2, 2.5, 1.9 and 2.1 Å between their mean heights. The plane there that the fewest bonds between the leads' atoms cross has 48% as many as in the lower crystal, counting a bond as fading from 2.73 to 3.05 Å.", "r²SCAN": 2.6, "PBEsol": 2.71, "RPBE": 2.0}], "agreement": {"margin": 0.05, "all methods": {"on_each_member's_sign": {"agree": 2, "disagree": 1}, "on_each_pair's_order": {"agree": 3, "disagree": 0}}, "PBEsol against r²SCAN": {"on_each_member's_sign": {"agree": 3, "disagree": 0}, "on_each_pair's_order": {"agree": 3, "disagree": 0}, "mean_difference": 0.0633, "mean_absolute_difference_as_percent_of_the_mean_size": 3.5, "mean_absolute_difference_in_changes_between_members_as_percent_of_their_mean_size": 3.0}, "RPBE against r²SCAN": {"on_each_member's_sign": {"agree": 2, "disagree": 1}, "on_each_pair's_order": {"agree": 3, "disagree": 0}, "mean_difference": -0.53, "mean_absolute_difference_as_percent_of_the_mean_size": 29.6, "mean_absolute_difference_in_changes_between_members_as_percent_of_their_mean_size": 14.1}}}]}